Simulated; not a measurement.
{"pair": "S–La", "atomic_numbers": [16, 57], "series": ["Short-range repulsion between S and another atom", "Short-range repulsion between La and another atom"], "about": "The energy of two neutral atoms as they're pushed together, over that of the separate atoms in the same method. It sets how an ion scatters and slows in plasma etching, sputtering and implantation. Each value is that of the lowest electronic state found with the nuclei at rest. A real collision can be too fast to stay in that state, and can eject electrons, and in a solid the neighbours change the last few eV.", "method": "All-electron calculations in PySCF, spin-unrestricted, with scalar relativity (spin-free X2C), Gaussian nuclei, density fitting and no spin–orbit coupling. The basis is Dyall's uncontracted all-electron triple-zeta one, to which we added even-tempered diffuse functions, and d and f functions in its gaps. It has no counterpoise correction. Of the functionals, r²SCAN is the main one, and only ωB97M-V has a term for dispersion.", "search": "At each distance r²SCAN searched the spins and the numbers of filled σ, π, δ and φ orbitals, in the like double-zeta basis, with real orbitals and the symmetry C2v. It moved one electron at a time, tried the neighbouring distances' configurations and orbitals, and tried opposite spins on the two atoms. The other methods ranked up to twelve of its configurations within 2 eV of its lowest, in that basis. Its own lowest few and each of theirs were then run in the triple-zeta basis, where each method gives its lowest. They all start from r²SCAN's orbitals, so they can miss a state that it puts higher or lacks, as where Hartree–Fock would part the two spins further, or slide into another of the same symmetry. No solution's stability was tested, so one may be a saddle point, and too high. For each free atom, up to eight within 2 eV were run in every method. A d-block atom was also run from every high-spin filling of its s and d orbitals, and of their hybrids. Under about 100 eV, Hartree–Fock then made a like search of its own for the pair, and gives the lower of its two results. MP2 and CCSD(T) weren't run on that search's states.", "correlated_methods": "CCSD(T) is unrestricted MP2 in the triple-zeta basis, plus the difference between CCSD(T) and MP2 in the double-zeta one, without its highest empty orbitals. For the pair it's the lowest over the configurations that are lowest in r²SCAN, ωB97M-V or MP2. A run with an amplitude over 0.6 has broken down, and isn't counted, for the pair or for an atom. CCSD(T) also needs the same Hartree–Fock determinant in both bases. So under 100 eV it isn't given where a jump in the difference between their MP2 correlation energies suggests otherwise, as at about 0.2% of points. MP2 and CCSD(T) correlate the outer 27 of the 73 electrons, and are given only at distances where a gap still lies between those and the rest. In MP2 tests of four heavy pairs that freeze shallow shells, that raised the repulsion by up to 4% at 20 to 110 eV, and by up to 16% at a few eV.", "formulas": "ZBL, Kr–C and Molière aren't calculations of this pair. They're the general screened Coulomb formulas that simulators of sputtering and implantation use, with the last two on Firsov's screening length, as in SDTrimSP's manual (Mutzke et al., report IPP 2019-02).", "numerical_checks": "A sample of 89 pairs was searched again, about twice as widely. Atoms with open d shells are the hardest to search, and there is one such atom in 39 of those pairs, and two in 14. Of the sample's 1845 distances, the second search was over 0.05 eV lower at 5 (at worst by 0.08 eV, for Mg–La at 2.2 Å, or 4% of its energy of 2.11 eV), and the first at 4 (at worst by 0.12 eV, for Br–Zr at 2 Å, or 7.1% of its energy of -1.67 eV). At 24 test geometries of 12 pairs, a much finer grid, exact integrals on the same density, and dropping fewer nearly dependent functions each moved r²SCAN's repulsion by at most 0.004 eV, and at most 0.7%.", "lab_check": "This sort of pair hasn't been checked against measurements, which we have only for pairs of noble gases. Pairs of noble gases missed our check against 26 curves of 14 pairs, which were fitted to the scattering of fast beams between 1954 and 1974, and mostly come from one review (Leonas, Sov. Phys. Usp. 15, 266 (1973)). At the middles of those curves, from 0.4 to 78 eV, r²SCAN's closest approach is off by a mean 5.4% (the mark was 5%, the signed mean is +3.7% and the worst 13%), CCSD(T)'s by 5.4% and the ZBL formula's by 9.7%. In its changes between pairs, of a mean 0.61 Å, r²SCAN is off by 21% (the mark was a third), with the right sign in 219 of the 222 over 0.1 Å.", "doubts": ["CCSD(T) puts the free La atom's configuration that is lowest in r²SCAN 0.5 eV over another. So the two methods' curves end in unlike atoms, and r²SCAN's last few eV are less sure, as are the formulas' errors against them."], "free_atoms_in_r²SCAN": {"S": {"spin": 2, "highest_filled_level_eV": -6.39}, "La": {"spin": 3, "highest_filled_level_eV": -2.94, "spin_in_other_methods": {"LDA": 1, "PBE0": 1, "ωB97M-V": 1, "MP2": 1, "CCSD(T)": 1}}}, "energies_eV": [{"distance_Å": 0.25, "r²SCAN": 9317.4, "LDA": 9294.9, "PBE0": 9314.4, "ωB97M-V": 9319.3, "Hartree–Fock": 9337.3, "ZBL": 9500.0, "Kr–C": 9180.0, "Molière": 9210.1}, {"distance_Å": 0.3, "r²SCAN": 6144.7, "LDA": 6126.4, "PBE0": 6143.0, "ωB97M-V": 6147.3, "Hartree–Fock": 6164.7, "ZBL": 6157.0, "Kr–C": 5975.9, "Molière": 6216.0}, {"distance_Å": 0.35, "r²SCAN": 4130.3, "LDA": 4114.8, "PBE0": 4128.8, "ωB97M-V": 4132.1, "Hartree–Fock": 4146.0, "ZBL": 4165.4, "Kr–C": 4051.6, "Molière": 4390.0}, {"distance_Å": 0.4, "r²SCAN": 2888.9, "LDA": 2875.1, "PBE0": 2887.7, "ωB97M-V": 2890.6, "Hartree–Fock": 2904.7, "MP2": 2898.4, "CCSD(T)": 2899.3, "ZBL": 2914.1, "Kr–C": 2833.8, "Molière": 3200.6}, {"distance_Å": 0.45, "r²SCAN": 2095.7, "LDA": 2083.2, "PBE0": 2095.0, "ωB97M-V": 2097.5, "Hartree–Fock": 2112.2, "MP2": 2105.3, "CCSD(T)": 2106.4, "ZBL": 2094.4, "Kr–C": 2032.2, "Molière": 2387.5}, {"distance_Å": 0.5, "r²SCAN": 1565.8, "LDA": 1554.6, "PBE0": 1565.4, "ωB97M-V": 1567.3, "Hartree–Fock": 1581.9, "MP2": 1575.3, "CCSD(T)": 1576.3, "ZBL": 1538.8, "Kr–C": 1487.9, "Molière": 1811.3}, {"distance_Å": 0.6, "r²SCAN": 903.9, "LDA": 894.7, "PBE0": 904.0, "ωB97M-V": 905.3, "Hartree–Fock": 919.2, "MP2": 912.3, "CCSD(T)": 913.5, "ZBL": 874.9, "Kr–C": 838.5, "Molière": 1080.4}, {"distance_Å": 0.7, "r²SCAN": 541.9, "LDA": 534.7, "PBE0": 542.4, "ωB97M-V": 543.3, "Hartree–Fock": 555.5, "MP2": 548.7, "CCSD(T)": 549.9, "ZBL": 524.1, "Kr–C": 497.8, "Molière": 665.8}, {"distance_Å": 0.8, "r²SCAN": 348.2, "LDA": 342.7, "PBE0": 349.1, "ωB97M-V": 349.7, "Hartree–Fock": 360.4, "MP2": 354.0, "CCSD(T)": 355.1, "ZBL": 326.4, "Kr–C": 307.3, "Molière": 419.6}, {"distance_Å": 0.9, "r²SCAN": 235.3, "LDA": 230.6, "PBE0": 235.9, "ωB97M-V": 236.4, "Hartree–Fock": 245.9, "MP2": 239.8, "CCSD(T)": 240.6, "ZBL": 209.5, "Kr–C": 195.3, "Molière": 268.8}, {"distance_Å": 1.0, "r²SCAN": 159.7, "LDA": 155.5, "PBE0": 160.2, "ωB97M-V": 160.6, "Hartree–Fock": 169.4, "MP2": 163.0, "CCSD(T)": 164.0, "ZBL": 137.8, "Kr–C": 126.9, "Molière": 174.4}, {"distance_Å": 1.1, "r²SCAN": 108.1, "LDA": 104.5, "PBE0": 108.5, "ωB97M-V": 108.9, "Hartree–Fock": 116.3, "MP2": 110.8, "CCSD(T)": 111.8, "ZBL": 92.53, "Kr–C": 83.92, "Molière": 114.3}, {"distance_Å": 1.2, "r²SCAN": 71.61, "LDA": 68.53, "PBE0": 71.92, "ωB97M-V": 72.49, "Hartree–Fock": 78.62, "MP2": 73.91, "CCSD(T)": 74.69, "ZBL": 63.31, "Kr–C": 56.21, "Molière": 75.53}, {"distance_Å": 1.3, "r²SCAN": 46.46, "LDA": 43.96, "PBE0": 46.76, "ωB97M-V": 47.28, "Hartree–Fock": 52.63, "MP2": 48.31, "CCSD(T)": 49.11, "ZBL": 44.05, "Kr–C": 38.04, "Molière": 50.26}, {"distance_Å": 1.4, "r²SCAN": 29.58, "LDA": 27.13, "PBE0": 29.68, "ωB97M-V": 29.79, "Hartree–Fock": 34.9, "MP2": 30.81, "CCSD(T)": 31.41, "ZBL": 31.12, "Kr–C": 25.96, "Molière": 33.65}, {"distance_Å": 1.5, "r²SCAN": 17.87, "LDA": 15.6, "PBE0": 17.84, "ωB97M-V": 17.85, "Hartree–Fock": 22.33, "MP2": 18.61, "CCSD(T)": 19.14, "ZBL": 22.3, "Kr–C": 17.83, "Molière": 22.64}, {"distance_Å": 1.6, "r²SCAN": 9.682, "LDA": 7.652, "PBE0": 9.588, "ωB97M-V": 9.63, "Hartree–Fock": 13.61, "MP2": 10.28, "CCSD(T)": 10.78, "ZBL": 16.18, "Kr–C": 12.32, "Molière": 15.3}, {"distance_Å": 1.8, "r²SCAN": 0.156, "LDA": -1.454, "PBE0": 0.106, "ωB97M-V": 0.216, "Hartree–Fock": 3.475, "MP2": 0.563, "CCSD(T)": 1.059, "ZBL": 8.827, "Kr–C": 5.955, "Molière": 7.07}, {"distance_Å": 2.0, "r²SCAN": -4.149, "LDA": -5.515, "PBE0": -4.175, "ωB97M-V": -4.058, "Hartree–Fock": -1.276, "MP2": -3.939, "CCSD(T)": -3.451, "ZBL": 5.007, "Kr–C": 2.919, "Molière": 3.307}, {"distance_Å": 2.2, "r²SCAN": -5.79, "LDA": -7.0, "PBE0": -5.789, "ωB97M-V": -5.691, "Hartree–Fock": -3.233, "MP2": -5.709, "CCSD(T)": -5.262, "ZBL": 2.931, "Kr–C": 1.446, "Molière": 1.563}], "closest_approach": {"about": "The turning point of a head-on collision with that energy in the centre-of-mass frame, by interpolating each method's energies.", "values": [{"energy_eV": 1, "distance_Å": {"r²SCAN": 1.774, "LDA": 1.728, "PBE0": 1.772, "ωB97M-V": 1.775, "Hartree–Fock": 1.884, "MP2": 1.787, "CCSD(T)": 1.802, "ZBL": 2.631, "Kr–C": 2.306, "Molière": 2.32}, "formulas'_errors_in_%_of_r²SCAN's_distance": {"ZBL": 48.3, "Kr–C": 30.0, "Molière": 30.8}, "of_the_methods_but_Hartree–Fock": {"spread_in_%_of_r²SCAN's_distance": 4.2, "against_ZBL": "all stop the atoms closer together"}}, {"energy_eV": 3, "distance_Å": {"r²SCAN": 1.722, "LDA": 1.683, "PBE0": 1.72, "ωB97M-V": 1.723, "Hartree–Fock": 1.814, "MP2": 1.733, "CCSD(T)": 1.745, "ZBL": 2.191, "Kr–C": 1.992, "Molière": 2.026}, "formulas'_errors_in_%_of_r²SCAN's_distance": {"ZBL": 27.2, "Kr–C": 15.7, "Molière": 17.7}, "of_the_methods_but_Hartree–Fock": {"spread_in_%_of_r²SCAN's_distance": 3.6, "against_ZBL": "all stop the atoms closer together"}}, {"energy_eV": 10, "distance_Å": {"r²SCAN": 1.595, "LDA": 1.566, "PBE0": 1.594, "ωB97M-V": 1.595, "Hartree–Fock": 1.655, "MP2": 1.604, "CCSD(T)": 1.612, "ZBL": 1.758, "Kr–C": 1.657, "Molière": 1.71}, "formulas'_errors_in_%_of_r²SCAN's_distance": {"ZBL": 10.2, "Kr–C": 3.9, "Molière": 7.2}, "of_the_methods_but_Hartree–Fock": {"spread_in_%_of_r²SCAN's_distance": 2.8, "against_ZBL": "all stop the atoms closer together"}}, {"energy_eV": 30, "distance_Å": {"r²SCAN": 1.397, "LDA": 1.38, "PBE0": 1.398, "ωB97M-V": 1.399, "Hartree–Fock": 1.435, "MP2": 1.406, "CCSD(T)": 1.41, "ZBL": 1.411, "Kr–C": 1.362, "Molière": 1.429}, "formulas'_errors_in_%_of_r²SCAN's_distance": {"ZBL": 1.0, "Kr–C": -2.5, "Molière": 2.3}, "of_the_methods_but_Hartree–Fock": {"spread_in_%_of_r²SCAN's_distance": 2.1, "against_ZBL": "all stop the atoms closer together"}}, {"energy_eV": 100, "distance_Å": {"r²SCAN": 1.119, "LDA": 1.111, "PBE0": 1.12, "ωB97M-V": 1.121, "Hartree–Fock": 1.139, "MP2": 1.126, "CCSD(T)": 1.128, "ZBL": 1.08, "Kr–C": 1.057, "Molière": 1.132}, "formulas'_errors_in_%_of_r²SCAN's_distance": {"ZBL": -3.5, "Kr–C": -5.5, "Molière": 1.1}, "of_the_methods_but_Hartree–Fock": {"spread_in_%_of_r²SCAN's_distance": 1.5, "against_ZBL": "all stop the atoms farther apart"}}, {"energy_eV": 300, "distance_Å": {"r²SCAN": 0.837, "LDA": 0.833, "PBE0": 0.838, "ωB97M-V": 0.838, "Hartree–Fock": 0.847, "MP2": 0.842, "CCSD(T)": 0.842, "ZBL": 0.819, "Kr–C": 0.805, "Molière": 0.875}, "formulas'_errors_in_%_of_r²SCAN's_distance": {"ZBL": -2.2, "Kr–C": -3.8, "Molière": 4.5}, "of_the_methods_but_Hartree–Fock": {"spread_in_%_of_r²SCAN's_distance": 1.2, "against_ZBL": "all stop the atoms farther apart"}}, {"energy_eV": 1000, "distance_Å": {"r²SCAN": 0.581, "LDA": 0.579, "PBE0": 0.581, "ωB97M-V": 0.581, "Hartree–Fock": 0.584, "MP2": 0.583, "CCSD(T)": 0.583, "ZBL": 0.575, "Kr–C": 0.568, "Molière": 0.616}, "formulas'_errors_in_%_of_r²SCAN's_distance": {"ZBL": -1.0, "Kr–C": -2.2, "Molière": 6.0}, "of_the_methods_but_Hartree–Fock": {"spread_in_%_of_r²SCAN's_distance": 0.6, "against_ZBL": "all stop the atoms farther apart"}}, {"energy_eV": 3000, "distance_Å": {"r²SCAN": 0.3944, "LDA": 0.3938, "PBE0": 0.3944, "ωB97M-V": 0.3945, "Hartree–Fock": 0.3952, "ZBL": 0.3958, "Kr–C": 0.3918, "Molière": 0.4108}, "formulas'_errors_in_%_of_r²SCAN's_distance": {"ZBL": 0.3, "Kr–C": -0.7, "Molière": 4.1}, "of_the_methods_but_Hartree–Fock": {"spread_in_%_of_r²SCAN's_distance": 0.2, "against_ZBL": "all stop the atoms closer together"}}]}, "momentum_transfer_cross_section": {"about": "The classical scattering integral of 1 − cos θ over the impact area, at that energy in the centre-of-mass frame, by our own quadrature. A calculated curve counts only where it's positive, so the pair's attraction is left out. The nuclear stopping is the energy that the moving atom loses to one at rest, integrated over the impact area, and so is that area times half its loss in a head-on collision. It's for the elements' mean masses, and leaves out electronic stopping.", "values": [{"energy_eV": 100, "area_Å²": {"r²SCAN": 4.62, "LDA": 4.54, "PBE0": 4.63, "ωB97M-V": 4.64, "Hartree–Fock": 4.8, "MP2": 4.68, "CCSD(T)": 4.7, "ZBL": 4.31, "Kr–C": 4.11, "Molière": 4.65}, "formulas'_errors_in_%_of_r²SCAN's_area": {"ZBL": -6.6, "Kr–C": -10.9, "Molière": 0.7}, "nuclear_stopping": {"S on La": {"energy_in_the_laboratory_eV": 123, "eV_Å²": {"r²SCAN": 173.0, "ZBL": 162.0}}, "La on S": {"energy_in_the_laboratory_eV": 533, "eV_Å²": {"r²SCAN": 750.0, "ZBL": 701.0}}}}, {"energy_eV": 300, "area_Å²": {"r²SCAN": 2.77, "LDA": 2.73, "PBE0": 2.77, "ωB97M-V": 2.77, "Hartree–Fock": 2.84, "MP2": 2.8, "CCSD(T)": 2.8, "ZBL": 2.55, "Kr–C": 2.47, "Molière": 2.88}, "formulas'_errors_in_%_of_r²SCAN's_area": {"ZBL": -7.8, "Kr–C": -10.9, "Molière": 4.3}, "nuclear_stopping": {"S on La": {"energy_in_the_laboratory_eV": 369, "eV_Å²": {"r²SCAN": 311.0, "ZBL": 287.0}}, "La on S": {"energy_in_the_laboratory_eV": 1600, "eV_Å²": {"r²SCAN": 1350.0, "ZBL": 1240.0}}}}, {"energy_eV": 1000, "area_Å²": {"r²SCAN": 1.35, "LDA": 1.34, "PBE0": 1.36, "ωB97M-V": 1.36, "Hartree–Fock": 1.37, "MP2": 1.36, "CCSD(T)": 1.37, "ZBL": 1.31, "Kr–C": 1.28, "Molière": 1.52}, "formulas'_errors_in_%_of_r²SCAN's_area": {"ZBL": -3.0, "Kr–C": -5.6, "Molière": 12.0}, "nuclear_stopping": {"S on La": {"energy_in_the_laboratory_eV": 1231, "eV_Å²": {"r²SCAN": 508.0, "ZBL": 493.0}}, "La on S": {"energy_in_the_laboratory_eV": 5333, "eV_Å²": {"r²SCAN": 2200.0, "ZBL": 2130.0}}}}, {"energy_eV": 3000, "area_Å²": {"r²SCAN": 0.656, "LDA": 0.653, "PBE0": 0.656, "ωB97M-V": 0.657, "Hartree–Fock": 0.66, "ZBL": 0.652, "Kr–C": 0.638, "Molière": 0.729}, "formulas'_errors_in_%_of_r²SCAN's_area": {"ZBL": -0.7, "Kr–C": -2.8, "Molière": 11.0}, "nuclear_stopping": {"S on La": {"energy_in_the_laboratory_eV": 3692, "eV_Å²": {"r²SCAN": 738.0, "ZBL": 733.0}}, "La on S": {"energy_in_the_laboratory_eV": 15998, "eV_Å²": {"r²SCAN": 3200.0, "ZBL": 3180.0}}}}]}, "electronic_states": {"about": "In r²SCAN. The screening is the energy as a share of the bare nuclei's repulsion. The spin is the excess of electrons with one spin over those with the other, or 2S. Where S² is well over S(S + 1), the determinant mixes several spin states, and its spin needn't be the true ground state's. Other methods' spins are given where their lowest configuration's differs. A dipole is positive if the second atom's end is. The next configuration's energy is over the lowest's, and is given only where one that was run lies within 1 eV. It has to differ in its numbers of σ, π, δ or φ electrons, or of doubly filled orbitals.", "values": [{"distance_Å": 0.25, "screening": 0.177, "electrons": "27 σ, 30 π, 12 δ, 4 φ", "S²": 3.75, "highest_filled_level_eV": -3.89, "dipole_D": 0.56, "starts_tried": 25}, {"distance_Å": 0.3, "screening": 0.14, "electrons": "29 σ, 30 π, 12 δ, 2 φ", "S²": 4.76, "highest_filled_level_eV": -3.37, "dipole_D": 1.25, "spin_in_other_methods": {"LDA": 1}, "next_configuration_eV": 0.2, "starts_tried": 23}, {"distance_Å": 0.35, "screening": 0.11, "electrons": "28 σ, 32 π, 12 δ, 1 φ", "spin": 1, "S²": 0.75, "highest_filled_level_eV": -1.64, "dipole_D": -5.02, "next_configuration_eV": 0.66, "starts_tried": 16}, {"distance_Å": 0.4, "screening": 0.088, "electrons": "29 σ, 32 π, 12 δ", "spin": 1, "S²": 0.75, "highest_filled_level_eV": -3.81, "dipole_D": -3.16, "starts_tried": 11}, {"distance_Å": 0.45, "screening": 0.0718, "electrons": "29 σ, 32 π, 12 δ", "spin": 1, "S²": 0.75, "highest_filled_level_eV": -4.67, "dipole_D": -4.37, "starts_tried": 7}, {"distance_Å": 0.5, "screening": 0.0596, "electrons": "30 σ, 31 π, 12 δ", "spin": 1, "S²": 0.76, "highest_filled_level_eV": -4.06, "dipole_D": -3.31, "starts_tried": 10}, {"distance_Å": 0.6, "screening": 0.0413, "electrons": "30 σ, 31 π, 12 δ", "spin": 1, "S²": 0.76, "highest_filled_level_eV": -3.42, "dipole_D": -0.74, "starts_tried": 10}, {"distance_Å": 0.7, "screening": 0.0289, "electrons": "30 σ, 31 π, 12 δ", "spin": 1, "S²": 0.75, "highest_filled_level_eV": -3.52, "dipole_D": 1.67, "starts_tried": 11}, {"distance_Å": 0.8, "screening": 0.0212, "electrons": "30 σ, 31 π, 12 δ", "spin": 1, "S²": 0.76, "highest_filled_level_eV": -3.53, "dipole_D": 3.28, "starts_tried": 15}, {"distance_Å": 0.9, "screening": 0.0161, "electrons": "30 σ, 32 π, 11 δ", "spin": 1, "S²": 0.82, "highest_filled_level_eV": -4.31, "dipole_D": 2.73, "next_configuration_eV": 0.56, "starts_tried": 15}, {"distance_Å": 1.0, "screening": 0.0122, "electrons": "30 σ, 32 π, 11 δ", "spin": 1, "S²": 0.75, "highest_filled_level_eV": -2.5, "dipole_D": 2.37, "next_configuration_eV": 0.16, "starts_tried": 16}, {"distance_Å": 1.1, "screening": 0.00905, "electrons": "30 σ, 33 π, 10 δ", "S²": 3.76, "highest_filled_level_eV": -2.22, "dipole_D": 3.43, "spin_in_other_methods": {"LDA": 1, "ωB97M-V": 1, "MP2": 1, "CCSD(T)": 1}, "next_configuration_eV": 0.17, "starts_tried": 22}, {"distance_Å": 1.2, "screening": 0.00654, "electrons": "31 σ, 32 π, 10 δ", "S²": 3.75, "highest_filled_level_eV": -2.82, "dipole_D": 1.94, "next_configuration_eV": 0.62, "starts_tried": 58}, {"distance_Å": 1.3, "screening": 0.0046, "electrons": "31 σ, 32 π, 10 δ", "S²": 3.76, "highest_filled_level_eV": -2.37, "dipole_D": 2.36, "next_configuration_eV": 0.16, "starts_tried": 55}, {"distance_Å": 1.4, "screening": 0.00315, "electrons": "32 σ, 32 π, 9 δ", "spin": 1, "S²": 0.96, "highest_filled_level_eV": -2.46, "dipole_D": 0.92, "next_configuration_eV": 0.28, "starts_tried": 52}, {"distance_Å": 1.5, "screening": 0.00204, "electrons": "33 σ, 32 π, 8 δ", "spin": 1, "S²": 0.98, "highest_filled_level_eV": -2.65, "dipole_D": -1.52, "next_configuration_eV": 0.06, "starts_tried": 49}, {"distance_Å": 1.6, "screening": 0.00118, "electrons": "33 σ, 32 π, 8 δ", "spin": 1, "S²": 0.76, "highest_filled_level_eV": -2.83, "dipole_D": -0.97, "next_configuration_eV": 0.38, "starts_tried": 41}, {"distance_Å": 1.8, "screening": 2.14e-05, "electrons": "33 σ, 32 π, 8 δ", "spin": 1, "S²": 0.75, "highest_filled_level_eV": -3.04, "dipole_D": 1.05, "next_configuration_eV": 0.71, "starts_tried": 40}, {"distance_Å": 2.0, "screening": -0.000632, "electrons": "33 σ, 32 π, 8 δ", "spin": 1, "S²": 0.75, "highest_filled_level_eV": -3.27, "dipole_D": 2.79, "next_configuration_eV": 0.7, "starts_tried": 33}, {"distance_Å": 2.2, "screening": -0.00097, "electrons": "33 σ, 32 π, 8 δ", "spin": 1, "S²": 0.75, "highest_filled_level_eV": -3.52, "dipole_D": 4.38, "next_configuration_eV": 0.58, "starts_tried": 36}]}, "convergence_with_the_basis": [{"distance_Å": 0.4, "r²SCAN_eV": {"double_zeta": 2922.5, "triple_zeta": 2888.9, "quadruple_zeta": 2878.8}, "triple_over_quadruple_in_%": 0.4}, {"distance_Å": 0.8, "r²SCAN_eV": {"double_zeta": 356.1, "triple_zeta": 348.2, "quadruple_zeta": 347.0}, "triple_over_quadruple_in_%": 0.4}, {"distance_Å": 1.4, "r²SCAN_eV": {"double_zeta": 30.19, "triple_zeta": 29.58, "quadruple_zeta": 29.41}, "triple_over_quadruple_in_%": 0.6}, {"distance_Å": 1.6, "r²SCAN_eV": {"double_zeta": 9.956, "triple_zeta": 9.682, "quadruple_zeta": 9.601}, "triple_over_quadruple_in_%": 0.8}], "against_VASP": {"about": "How close VASP's PAW files can come. These are other runs than those above: r²SCAN without spin and with Fermi smearing of 0.3 eV, for the pair and its atoms, so that both codes treat spin and occupations alike. The values are free energies. VASP had its PBE-made files, a cubic box of 11 Å and the stated cutoff. Its error is against PySCF with all electrons, and includes those of its frozen cores, its overlapping spheres, its cutoff and its box, and that of PySCF's basis. The box's reached 3.5% in tests with Cs, at 3 eV. VASP's error is given as a percentage only where the all-electron repulsion is over 3 eV. A null is a run that didn't converge or finish, as VASP's may not where its spheres overlap far.", "values": [{"distance_Å": 0.9, "all_electrons_eV": 234.9, "VASP_eV": {"S and La_s at 400 eV": 145.8, "S and La at 400 eV": 210.9, "S_h and La_GW at 900 eV": 222.7}, "error_in_%": {"S and La_s at 400 eV": -37.9, "S and La at 400 eV": -10.2, "S_h and La_GW at 900 eV": -5.2}}, {"distance_Å": 1.0, "all_electrons_eV": 159.3, "VASP_eV": {"S and La_s at 400 eV": 105.4, "S and La at 400 eV": 151.5, "S_h and La_GW at 900 eV": 157.2}, "error_in_%": {"S and La_s at 400 eV": -33.8, "S and La at 400 eV": -4.9, "S_h and La_GW at 900 eV": -1.3}}, {"distance_Å": 1.1, "all_electrons_eV": 107.6, "VASP_eV": {"S and La_s at 400 eV": 76.97, "S and La at 400 eV": 105.1, "S_h and La_GW at 900 eV": 107.3}, "error_in_%": {"S and La_s at 400 eV": -28.5, "S and La at 400 eV": -2.4, "S_h and La_GW at 900 eV": -0.3}}, {"distance_Å": 1.2, "all_electrons_eV": 71.58, "VASP_eV": {"S and La_s at 400 eV": 56.27, "S and La at 400 eV": 70.13, "S_h and La_GW at 900 eV": 71.14}, "error_in_%": {"S and La_s at 400 eV": -21.4, "S and La at 400 eV": -2.0, "S_h and La_GW at 900 eV": -0.6}}, {"distance_Å": 1.3, "all_electrons_eV": 46.41, "VASP_eV": {"S and La_s at 400 eV": 40.67, "S and La at 400 eV": 45.21, "S_h and La_GW at 900 eV": 45.98}, "error_in_%": {"S and La_s at 400 eV": -12.4, "S and La at 400 eV": -2.6, "S_h and La_GW at 900 eV": -0.9}}, {"distance_Å": 1.4, "all_electrons_eV": 29.1, "VASP_eV": {"S and La_s at 400 eV": 28.67, "S and La at 400 eV": 28.23, "S_h and La_GW at 900 eV": 28.87}, "error_in_%": {"S and La_s at 400 eV": -1.5, "S and La at 400 eV": -3.0, "S_h and La_GW at 900 eV": -0.8}}, {"distance_Å": 1.5, "all_electrons_eV": 17.34, "VASP_eV": {"S and La_s at 400 eV": 19.31, "S and La at 400 eV": 16.8, "S_h and La_GW at 900 eV": 17.22}, "error_in_%": {"S and La_s at 400 eV": 11.4, "S and La at 400 eV": -3.1, "S_h and La_GW at 900 eV": -0.7}}, {"distance_Å": 1.6, "all_electrons_eV": 9.249, "VASP_eV": {"S and La_s at 400 eV": 11.82, "S and La at 400 eV": 8.955, "S_h and La_GW at 900 eV": 9.16}, "error_in_%": {"S and La_s at 400 eV": 27.7, "S and La at 400 eV": -3.2, "S_h and La_GW at 900 eV": -1.0}}, {"distance_Å": 1.8, "all_electrons_eV": -0.176, "VASP_eV": {"S and La_s at 400 eV": 1.172, "S and La at 400 eV": -0.277, "S_h and La_GW at 900 eV": -0.256}}, {"distance_Å": 2.0, "all_electrons_eV": -4.458, "VASP_eV": {"S and La_s at 400 eV": -4.095, "S and La at 400 eV": -4.506, "S_h and La_GW at 900 eV": -4.502}}, {"distance_Å": 2.2, "all_electrons_eV": -6.117, "VASP_eV": {"S and La_s at 400 eV": -6.029, "S and La at 400 eV": -6.131, "S_h and La_GW at 900 eV": -6.122}}]}, "run_times": ["a free atom's levels in PySCF, in r²SCAN and then Hartree–Fock, to choose its frozen core, 2 runs (1 atoms): 3 to 38 s each on 16 vCPUs (AMD EPYC).", "all-electron runs of a free atom in PySCF: a search of its configurations in r²SCAN, and then LDA, PBE0, ωB97M-V, Hartree–Fock, MP2 and CCSD(T), 2 runs (1 atoms): 8 to 257 s each on 16 vCPUs (AMD EPYC, Intel Xeon).", "all-electron runs of the pair at each distance in PySCF: a search of its configurations in r²SCAN, and then LDA, PBE0, ωB97M-V, Hartree–Fock, MP2 and CCSD(T) (2 atoms): 4,292 s on 32 vCPUs (AMD EPYC).", "a search of the pair's configurations, in all-electron Hartree–Fock in PySCF (2 atoms): 2,288 s on 16 vCPUs (AMD EPYC).", "all-electron runs of a free atom in PySCF, from each high-spin filling of its s and d orbitals: r²SCAN, LDA, PBE0, ωB97M-V, Hartree–Fock, MP2 and CCSD(T) (1 atoms): 652 s on 16 vCPUs (Intel Xeon).", "all-electron r²SCAN single points without spin in PySCF, of the pair and its atoms (2 atoms): 86 s on 16 vCPUs (AMD EPYC)."]}